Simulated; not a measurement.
{"formula": "PdSnS", "space_group": "Pca2_1", "property": "relaxed structure and formation energy", "method": {"name": "r²SCAN", "program": "dft", "known_error": "On compounds other than oxides and halides in our tests, it missed measured formation enthalpies by 0.06 eV per atom and volumes by 1.6% on average. Its competing phases and elements may have used any of our builds. Put on one zero, their energies agreed within 0.13 meV per atom in nine of ten, but about one magnetic run in fifty ended in another state."}, "notes": ["A learned potential took the relaxation's first steps, and DFT finished it. No distortion of lower symmetry was looked for, except any that an order of spins or orbitals brings, so the crystal may be unstable against one.", "The values with spin–orbit coupling rest on a further run, with no atom moved. All the others leave it out.", "The hull is built from a list of measured and predicted phases of these elements, in the same method. Most of those were relaxed by a learned potential and then loosely by DFT, which in a few left the potential's cell as it was.", "In our tests the cohesive energies of 22 transition metals missed by 0.4 eV per atom on average, and a compound carries its elements' errors in proportion."], "caution": "Some of these results are doubtful; see the notes after them.", "structure": {"cell": {"a": 6.181, "b": 6.186, "c": 6.15}, "sites": [["Pd", "4a", 0.0062, 0.2346, 0], ["Sn", "4a", 0.1128, 0.6354, 0.1096], ["S", "4a", 0.1228, 0.1299, 0.3764]], "relaxed_in": "r²SCAN", "before_relaxation": {"source": "a calculated one from the Open Quantum Materials Database", "space_group": "Pca2_1", "cell": {"a": 6.225, "b": 6.215, "c": 6.198}, "sites": [["Pd", "4a", 0.0089, 0.2317, 0], ["Sn", "4a", 0.1143, 0.6356, 0.11], ["S", "4a", 0.123, 0.13, 0.3747]]}}, "values": {"formation_energy_eV_per_atom": -0.542, "energy_above_hull_meV_per_atom": 0, "cohesive_energy_eV_per_atom": 3.98, "band_gap_eV": 0.18, "gap_is_direct": false, "least_direct_gap_eV": 0.42, "density_g_per_cm3": 7.26, "volume_Å3_per_atom": 19.6, "magnetic_order": "none", "formation_energy_with_spin_orbit_eV_per_atom": -0.539, "band_gap_with_spin_orbit_eV": 0.16, "least_direct_gap_with_spin_orbit_eV": 0.4, "dimensions_of_bonding": 3, "is_polar": true, "nearest_neighbours_Å": {"Pd–S": 2.5, "Sn–S": 2.51}, "neighbours": {"Pd": "3 S (1 at 2.50 and 2 at 2.51 Å) and 3 Sn (1 at 2.64 and 2 at 2.65 Å)", "Sn": "1 S at 2.51 Å and 3 Pd (1 at 2.64 and 2 at 2.65 Å) [2 more S at 3.47 to 3.53 Å]", "S": "3 Pd (1 at 2.50 and 2 at 2.51 Å) and 1 Sn at 2.51 Å"}, "shortest_distances_of_other_pairs_Å": {"Sn–Sn": 3.51}, "lowest_mixture_of_other_formulas": [{"formula": "Pd2Sn", "space_group": "Pnma", "share_of_atoms": 0.5, "formation_energy_eV_per_atom": -0.528, "structure_is_from": "the Materials Project"}, {"formula": "SnS2", "space_group": "P-3m1", "share_of_atoms": 0.5, "formation_energy_eV_per_atom": -0.492, "structure_is_from": "the Materials Project"}], "energy_above_that_mixture_meV_per_atom": -33}, "notes_on_the_results": {"notes": ["With a gap as narrow as this crystal's, r²SCAN can put the wrong valley lowest, as it does in Ge.", "Through its 3 S, Pd shares corners with 6 Pd (Pd–S–Pd 115 to 118°). That count leaves out Sn.", "The formation energy is relative to fcc Pd (ferromagnetic in r²SCAN, unlike the real metal; the moments lower that metal by about 10 meV per Pd atom), grey Sn and orthorhombic S₈.", "Another structure of this formula, one built by analogy with a form of PtSnS, in space group P2_13, lies 5 meV per atom above the crystal, which counts as a tie, and has nearly the same volume.", "No moments survive from a start with parallel spins.", "The band gap is indirect, from a point near k = (0.33, 0.33, 0) to a point near k = (0.38, 0.5, 0.36). The least direct gap lies at a point near k = (0, 0.17, 0). Here k is in the reciprocal axes of the conventional cell.", "In r²SCAN, a gap as narrow as this crystal's is often half the real one, or less."]}, "run_times": {"relaxation_and_ground_state": ["The learned potential PET-MAD, first guess at the structure, which DFT may not use (12 atoms): 12 s on 4 vCPUs (AMD EPYC).", "r²SCAN single point, 6 runs (12 atoms): from 11 s (54 k-points, light settings) to 30 s (6×6×6 k-mesh) on 4 vCPUs (AMD EPYC), summing to 1.7 min.", "r²SCAN relaxation (12 atoms, 96 k-points, 6 steps): 12 s on 16 vCPUs (AMD EPYC).", "r²SCAN single point with band energies (12 atoms, 96 k-points, bands at 93 k-points): 15 s on 16 vCPUs (AMD EPYC).", "r²SCAN single point with band energies, 2 runs (12 atoms, 96 k-points): 20 s (bands at 25 k-points) and 33 s (bands at 46 k-points) on 4 vCPUs (AMD EPYC).", "r²SCAN+SOC single point with band energies (12 atoms, 54 k-points, bands at 16 k-points): 18 s on 16 vCPUs (AMD EPYC).", "Together these used 23 vCPU-minutes."]}}